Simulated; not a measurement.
{"formula": "Ba2In5As5", "space_group": "Pnma", "property": "a calculation that gave no result", "of": {"calculation": "the electrons' response", "settings": {"functional": "hse06"}}, "method": {"name": "the electrons' response in HSE06, for the crystal as relaxed in r²SCAN+rVV10", "program": "dft"}, "caution": "The crystal's structure or ground state is in some doubt; see the notes after the results.", "structure": {"cell": {"a": 17.584, "b": 4.295, "c": 18.008}, "sites": [["Ba", "4c", 0.0204, 0.25, 0.1213], ["Ba", "4c", 0.0423, 0.25, 0.631], ["In", "4c", 0.1577, 0.25, 0.312], ["In", "4c", 0.173, 0.25, 0.9418], ["In", "4c", 0.2894, 0.25, 0.6271], ["In", "4c", 0.3115, 0.25, 0.2791], ["In", "4c", 0.3291, 0.25, 0.9721], ["As", "4c", 0.0821, 0.25, 0.4429], ["As", "4c", 0.1036, 0.25, 0.8094], ["As", "4c", 0.3042, 0.25, 0.1259], ["As", "4c", 0.3861, 0.25, 0.5119], ["As", "4c", 0.3935, 0.25, 0.7367]], "relaxed_in": "r²SCAN+rVV10", "starting_structure": "a measured one from the Crystallography Open Database"}, "ground_state": {"method": "r²SCAN+rVV10", "program": "dft", "energy_above_hull_meV_per_atom": 0, "magnetic_order": "none"}, "notes_on_the_results": {"notes": ["It was stopped before it finished.", "The remaining notes are on the crystal's structure and ground state.", "In r²SCAN+rVV10, a gap as narrow as this crystal's is often half the real one, or less."]}, "run_times": {"this_calculation": ["HSE06 single point (48 atoms, 6 k-points): 16 min on 16 vCPUs (AMD EPYC).", "HSE06 DFPT permittivity and Born charges with their ground state, unfinished (48 atoms, 6 k-points): 5.0 h on 32 vCPUs (Intel Xeon).", "Together these used 164 vCPU-hours."]}}